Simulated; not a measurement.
{"formula": "Zr3Fe8Ga", "space_group": "P3m1", "property": "magnetic moments under pressure", "method": {"name": "r²SCAN, from cells of slightly less and more volume with the shape and atoms relaxed, at 0 K", "program": "dft", "known_error": "In our tests of r²SCAN on three strongly magnetic metals, the net moment's fall with pressure was within 12% of the measured one in two of them, but three times too small in YFe₂, and in 29 crystals whose d ln m/d ln V was 1 or more, another meta-GGA found no magnetic order in half, and typically differed by a factor of two in the rest."}, "notes": ["The remaining notes are on the crystal's structure and ground state.", "r²SCAN puts the magnetic metals Cr, Fe and Co too low in energy beside many of their compounds, so one that has been made can seem unstable, most of all where that element is among its competing phases.", "r²SCAN can give a metal moments that are too large, or that the real one lacks, and can choose the wrong order."], "caution": "The crystal's structure or ground state is in some doubt; see the notes after the results.", "structure": {"cell": {"a": 4.965, "c": 8.082}, "sites": [["Zr", "1a", 0, 0, 0], ["Zr", "1a", 0, 0, 0.385], ["Zr", "1b", "1/3", "2/3", 0.5224], ["Fe", "1c", "2/3", "1/3", 0.4451], ["Fe", "1c", "2/3", "1/3", 0.945], ["Fe", "3d", 0.4984, 0.5016, 0.1949], ["Fe", "3d", 0.833, 0.167, 0.6975], ["Ga", "1b", "1/3", "2/3", 0.8925]], "relaxed_in": "r²SCAN", "starting_structure": "a calculated one, made by putting other elements into a structure from the Materials Project or the Crystallography Open Database and relaxing it with the learned potential PET-OMat"}, "values": {"log_moment_slope_with_log_volume": 1.12, "hydrostatic_bulk_modulus_GPa": 134}, "ground_state": {"method": "r²SCAN", "program": "dft", "energy_above_hull_meV_per_atom": 75, "magnetic_order": "ferrimagnetic"}, "notes_on_the_results": {"notes": ["With 2% less and more volume (steps of 0.02 in ln V), and the shape and atoms relaxed, in the same magnetic order, the pressure changes by +2.81 and −2.57 GPa, which is a bulk modulus of 134 GPa. Each 1% of volume changes a by 0.33% and c by 0.33%.", "The integral of the spin density's size, which is 2.07 μB per atom, changes by −2.29% when squeezed and by +2.21% when stretched, so d ln m/d ln V is 1.12. The net moment changes by −0.244 and +0.253 μB per formula unit.", "The remaining notes are on the crystal's structure and ground state.", "Another structure of this formula, one built by analogy with a form of Zr₃Fe₈Al, in space group R3m, lies 18 meV per atom below the crystal."]}, "run_times": {"this_property": ["r²SCAN relaxation in a fixed cell, 5 runs (12 atoms, 600 k-points, spin-polarised): from 38 s (2 steps) to 77 s (3 steps) on 16 vCPUs (Intel Xeon), summing to 5.0 min."]}}